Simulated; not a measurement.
{"formula": "NiP2O7", "space_group": "P2_1", "property": "electric field gradients and quadrupole couplings", "method": {"name": "r²SCAN+U (U = 2.4 eV on Ni)", "program": "our DFT code", "known_error": "In our tests on 74 crystals, none a known magnet or with a U, 83 quadrupole couplings lay typically 10% from the measured ones, but small ones can be far off, and in four salts with nearly degenerate d orbitals Fe's Mössbauer splittings were mostly 1.6 to 3 times too large."}, "notes": ["The gradients are for atoms at rest. Vzz is the tensor's principal value of largest size. A coupling is the size of eQVzz/h, for the isotope's tabulated quadrupole moment Q (Stone, IAEA, INDC(NDS)-0833, 2021). A site's number counts its element's sites in the structure's order.", "The gradient at Ni is less sure than the known error says. In our repeats of gradients over 0.3 × 10²¹ V/m² that passed our other checks, our DFT code's and VASP's sizes differed by over a quarter at 17 of 48 sites of Ni and 12 of 44 of Ir, against 4% of all others.", "The remaining notes are on the crystal's structure and ground state.", "In a compound of low-spin Fe, Co or Ni without moments, the gap in r²SCAN+U can be too wide as well as too narrow."], "caution": "The crystal's structure or ground state is in some doubt; see the notes after the results.", "structure": {"cell": {"a": 4.621, "b": 7.582, "c": 6.729, "beta": 105.83}, "sites": [["Ni", "2a", 0.2213, 0, 0.2282], ["P", "2a", 0.2255, 0.7323, 0.6005], ["P", "2a", 0.3892, 0.3213, 0.008], ["O", "2a", -0.0584, 0.6932, 0.6678], ["O", "2a", 0.1497, 0.4623, 0.9625], ["O", "2a", 0.1103, 0.8353, 0.4013], ["O", "2a", 0.2825, 0.1308, 0.0108], ["O", "2a", 0.4238, 0.8679, 0.7619], ["O", "2a", 0.4122, 0.5672, 0.5885], ["O", "2a", 0.4019, 0.8119, 0.1335]], "relaxed_in": "r²SCAN+U (U = 2.4 eV on Ni)", "starting_structure": "a calculated one from the Alexandria database"}, "values": {"sites": {"Ni": {"Vzz_1e21_V_per_m2": -2.55, "asymmetry": 0.79, "isotope": "61Ni", "quadrupole_coupling_size_MHz": 9.98, "highest_NQR_line_MHz": 5.48}, "P1": {"Vzz_1e21_V_per_m2": 4.37, "asymmetry": 0.28}, "P2": {"Vzz_1e21_V_per_m2": 4.89, "asymmetry": 0.18}, "O1": {"Vzz_1e21_V_per_m2": 12.5, "asymmetry": 0.47, "Vzz_axis": "at 28° to its shortest bond (to P)", "isotope": "17O", "quadrupole_coupling_size_MHz": 7.72, "highest_NQR_line_MHz": 2.23}, "O2": {"Vzz_1e21_V_per_m2": 12.7, "asymmetry": 0.57, "Vzz_axis": "at 28° to its shortest bond (to P)", "isotope": "17O", "quadrupole_coupling_size_MHz": 7.84, "highest_NQR_line_MHz": 2.23}, "O3": {"Vzz_1e21_V_per_m2": 13.1, "asymmetry": 0.38, "Vzz_axis": "at 24° to its shortest bond (to P)", "isotope": "17O", "quadrupole_coupling_size_MHz": 8.1, "highest_NQR_line_MHz": 2.36}, "O4": {"Vzz_1e21_V_per_m2": 13.2, "asymmetry": 0.61, "Vzz_axis": "at 37° to its shortest bond (to P)", "isotope": "17O", "quadrupole_coupling_size_MHz": 8.15, "highest_NQR_line_MHz": 2.3}, "O5": {"Vzz_1e21_V_per_m2": 12.9, "asymmetry": 0.51, "Vzz_axis": "at 26° to its shortest bond (to P)", "isotope": "17O", "quadrupole_coupling_size_MHz": 7.97, "highest_NQR_line_MHz": 2.29}, "O6": {"Vzz_1e21_V_per_m2": 13.5, "asymmetry": 0.73, "Vzz_axis": "at 34° to its shortest bond (to P)", "isotope": "17O", "quadrupole_coupling_size_MHz": 8.37, "highest_NQR_line_MHz": 2.32}, "O7": {"Vzz_1e21_V_per_m2": 12.7, "asymmetry": 0.78, "Vzz_axis": "at 37° to its shortest bond (to P)", "isotope": "17O", "quadrupole_coupling_size_MHz": 7.86, "highest_NQR_line_MHz": 2.16}}}, "ground_state": {"method": "r²SCAN+U", "program": "our DFT code", "energy_above_hull_meV_per_atom": 193, "magnetic_order": "none"}, "notes_on_the_results": {"notes": ["By Löwdin's projections, O3's p orbital along the axis of Vzz holds 1.48 electrons, and the two across it 1.77 each on average; O4's p orbital along the axis of Vzz holds 1.46 electrons, and the two across it 1.76 each on average; O6's p orbital along the axis of Vzz holds 1.46 electrons, and the two across it 1.77 each on average. These counts move charge from anions to cations, so they compare only between sites with like neighbours, and to about 0.03 electron. In our tests such counts followed large changes of a gradient, but not always those of about 10%.", "The remaining notes are on the crystal's structure and ground state.", "The crystal's relaxation moved far from the starting structure."]}, "run_times": {"this_property": ["Our DFT code, r²SCAN+U single point with electric field gradients (20 atoms, 192 k-points): 19 s on 16 vCPUs (AMD EPYC).", "Our DFT code, r²SCAN+U single point (20 atoms, 192 k-points): 25 s on 16 vCPUs (AMD EPYC).", "Together these used 12 vCPU-minutes."]}}